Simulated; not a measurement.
{"formula": "YTiNi", "space_group": "P4/nmm", "property": "orbital make-up of the electronic states", "method": {"name": "r²SCAN, with Löwdin's projections of the states", "program": "our DFT code", "known_error": "In our tests on 61 crystals, our DFT code and VASP agreed within 0.05 eV on a centre and 1 point on a share nine times in ten, but another choice of orbitals often changes a share by 10 to 60% of itself, and typically moves a centre by 0.1 eV, or by 0.3 for an early metal's d and 0.7 for a metal's p."}, "notes": ["Our DFT code projects the states on free atoms' orbitals, made orthogonal by Löwdin's method, and our own script averages over energy, so counts and shares are approximate.", "A shell's centre is the mean energy of the middle 80% of its filled states, over all its element's atoms, and its marks are the means around their 10% and 90% points. Its count includes its share of the bonds, so a formally empty shell has one too.", "Energies are from the Fermi level, and states are counted down to −12 eV, or −17 for Y 4d and Ti 3d. A shell may have gaps between its marks, so its centre is a mean and needn't be a level. Weight in a distant band can pull a mark far out, and the centre too.", "Densities of states are of both spins, and are converged to about 5%, except beside narrow peaks and in dips. Those at the Fermi level are averaged over about 0.1 eV, so beside a steep edge they take in its tail.", "The rest of the states lies in shells that aren't named, such as most elements' outer s, or in no orbital, as between the atoms. Most metals' empty p shells aren't projected on, so their neighbours' counts and shares take in part of that weight.", "The d shell of Y is wide enough to take in part of the neighbours' states, so its weight in the filled states and at the Fermi level can be too high."], "structure": {"origin_choice": 2, "cell": {"a": 4.316, "c": 6.237}, "sites": [["Y", "2c", 0.25, 0.25, 0.3726], ["Ti", "2a", 0.75, 0.25, 0], ["Ni", "2c", 0.25, 0.25, 0.8146]], "relaxed_in": "r²SCAN", "starting_structure": "a calculated one from the Alexandria database"}, "values": {"filled_shells": {"Y 4d": {"electrons_per_atom": 2.2, "centre_eV": -1.42, "lower_mark_eV": -3.3, "upper_mark_eV": -0.2}, "Ti 3d": {"electrons_per_atom": 2.9, "centre_eV": -1.61, "lower_mark_eV": -3.1, "upper_mark_eV": -0.2}, "Ni 3d": {"electrons_per_atom": 8.8, "centre_eV": -2.37, "lower_mark_eV": -2.9, "upper_mark_eV": -1.7}}, "states_at_the_fermi_level_per_eV_per_atom": 0.99, "mean_states_per_eV_per_atom_in_ranges_from_the_fermi_level": {"−1.5 to 0 eV": 0.9, "−0.3 to 0 eV": 1.26, "0 to 0.3 eV": 0.69, "0 to 1.5 eV": 0.94}, "shares_at_the_fermi_level_percent": {"Y 4d": 36, "Ti 3d": 32, "Ni 3d": 9, "the rest": 23}, "states_at_the_fermi_level_per_eV_per_atom_of_its_element": {"Y 4d": 1.09, "Ti 3d": 0.95, "Ni 3d": 0.27}}, "ground_state": {"method": "r²SCAN", "program": "our DFT code", "energy_above_hull_meV_per_atom": 0, "magnetic_order": "none"}, "notes_on_the_results": {"notes": ["Within 1.5 eV of the Fermi level the density of states, per eV and atom and averaged over about 0.1 eV, is highest (1.79) at +0.95 eV. It stays above half of that from +0.78 to +1.18 eV. Within 1.5 eV of the Fermi level it is lowest (0.25) at −1.05 eV."]}, "run_times": {"this_property": ["Our DFT code, r²SCAN single point with density of states (6 atoms, 384 k-points, 2,475-point k-mesh for the density of states): 31 s on 4 vCPUs (AMD EPYC)."]}}